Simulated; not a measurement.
{"material": "amorphous Si₆₈B₁₇La₁₅ oxide", "nominal_atomic_percent": {"B": 5.99, "La": 5.28, "O": 64.79, "Si": 23.94}, "how_its_cells_were_made": "The learned potential PET-MAD-S 1.6 cooled 6 melts of about 100 atoms (starting temperature 4200 to 4400 K) at 120 K/ps, with its pressure corrected to DFT's, to 45% of their starting temperature, and then to 300 K in a few ps. VASP, in r²SCAN+rVV10 without spin, then relaxed each glass's atoms and volume at 0 K. Springs kept the hot anions from pairing. So fast a quench leaves more disorder than a real glass has, and the composition may really crystallise or unmix.", "cell": "Number 3 of 6. One cell's values scatter about the glass's.", "atoms_in_the_cell": {"B": 6, "La": 6, "O": 66, "Si": 24}, "structure": {"method": "A learned potential's quench, last relaxed in r²SCAN+rVV10 by our DFT code.", "cubic_cell_side_angstrom": 11.363, "positions_angstrom": {"B": [[9.23, 0.71, 9.66], [11.34, 4.05, 8.94], [10.63, 0.35, 4.01], [1.41, 3.79, 3.96], [4.66, 11.04, 6.22], [4.25, 1.48, 1.78]], "La": [[4.55, 0.93, 9.66], [6.1, 2.3, 6.38], [10.88, 7.48, 1.25], [9.78, 3.32, 6.09], [8.51, 4.85, 2.65], [0.9, 10.39, 10.12]], "O": [[4.92, 5.04, 11.17], [4.13, 7.89, 0.01], [5.5, 11.18, 5.1], [1.2, 0.02, 6.47], [0.03, 10.62, 3.85], [2.63, 5.97, 10.34], [9.8, 5.51, 0.28], [0.98, 2.65, 3.33], [1.55, 8.85, 5.64], [2.19, 6.61, 1.48], [7.59, 0.31, 3.52], [7.17, 7.03, 6.04], [8.5, 6.52, 9.5], [8.31, 0.0, 8.87], [6.26, 3.89, 1.69], [3.56, 10.25, 6.04], [10.67, 1.76, 7.53], [7.53, 9.45, 4.78], [7.95, 9.19, 7.24], [2.03, 1.12, 9.94], [2.85, 7.13, 3.98], [0.98, 3.99, 5.25], [6.31, 8.8, 1.24], [0.23, 7.5, 3.82], [10.08, 4.57, 9.04], [8.86, 1.98, 10.01], [4.92, 0.38, 7.34], [0.61, 4.25, 7.72], [10.0, 5.44, 4.38], [10.41, 0.87, 5.25], [2.19, 4.69, 3.29], [7.72, 4.35, 6.41], [6.43, 2.09, 11.08], [3.21, 3.4, 10.08], [0.26, 6.34, 6.2], [11.21, 9.72, 1.28], [9.59, 7.89, 5.54], [8.61, 8.09, 0.24], [6.56, 8.27, 10.05], [10.36, 0.15, 10.08], [4.01, 3.12, 6.99], [1.36, 0.38, 1.86], [4.47, 5.2, 8.6], [1.58, 2.76, 0.77], [6.82, 6.28, 1.2], [6.51, 2.5, 8.63], [10.31, 10.44, 7.35], [7.75, 0.61, 6.09], [10.06, 0.93, 2.91], [9.25, 8.99, 9.35], [5.58, 1.44, 2.2], [7.8, 4.22, 10.4], [8.63, 7.42, 2.59], [4.46, 5.7, 2.37], [4.98, 10.29, 10.66], [2.01, 9.66, 8.24], [8.11, 2.15, 1.7], [3.34, 1.89, 2.74], [5.29, 5.2, 6.1], [0.56, 3.41, 9.95], [8.6, 2.81, 4.11], [1.9, 9.29, 2.92], [2.74, 5.48, 6.65], [6.92, 5.3, 4.06], [3.9, 1.27, 0.53], [1.36, 8.15, 11.03]], "Si": [[1.83, 2.59, 10.53], [9.1, 5.18, 10.22], [6.55, 2.33, 1.3], [8.06, 8.35, 5.86], [7.54, 7.75, 1.46], [2.09, 10.02, 6.69], [7.43, 2.72, 9.91], [8.16, 7.99, 10.03], [8.95, 10.06, 8.15], [8.57, 1.52, 3.14], [4.12, 4.7, 7.09], [6.83, 5.49, 5.64], [5.46, 8.88, 11.15], [7.13, 11.03, 4.95], [11.02, 0.43, 6.74], [1.69, 8.27, 4.17], [1.83, 1.91, 2.12], [1.22, 5.07, 6.48], [0.76, 10.36, 2.42], [5.54, 5.28, 1.26], [2.95, 6.03, 2.81], [10.62, 6.79, 4.99], [3.8, 4.9, 10.02], [2.64, 7.25, 11.34]]}}, "density": {"method": "The volume that VASP's r²SCAN+rVV10 gave after the learned potential's quench.", "known_error": "It was 4% from the measured density (root mean square) in 45 oxide glasses and dense films.", "g_per_cm3": 2.97}, "thermal_conductivity": {"method": "Calculated by the harmonic theory of Allen and Feldman, in r²SCAN+rVV10 without spin, by our plane-wave PAW DFT code. That relaxed the cell's atoms again at its volume, to 0.003 eV/Å, and found its force constants by perturbation theory, at 500 eV and Γ. They were interpolated to 4×4×4 wavevectors, with the long-ranged forces of the Born charges. A mode's diffusivity sums its couplings to the others by the heat flux, and we gave that sum's delta function a Gaussian's standard deviation of 1.4 meV, which is four spacings of the lower half of the modes. The modes have Bose–Einstein statistics, and the structure is frozen at every temperature. Anharmonicity, the long free paths of sound waves, any electrons' heat and a film's interfaces are left out.", "known_error": "It usually reads low, and it failed its check on films. For about 55 bulk oxide glasses at room temperature, it gave a median 0.8 of the measured value, and 0.65 to 1.1 for eight in ten. About a quarter of those were measured as diffusivities, which we multiplied by our own heat capacities. For 19 oxide and nitride films the median was 0.8 too, but that range was 0.5 to 1.6, and it predicted the changes between one laboratory's films no better than assuming none. In–Zn and In–Ga–Zn oxides read 0.45 to 0.75, and no oxide of Hf or Zr could be checked. Other temperatures are nearly unchecked, and the cold values can be much lower still, as Si₃N₄'s was at 100 K.", "at_300_k_w_per_m_k": 0.713, "along_x_y_and_z_at_300_k_w_per_m_k": [0.744, 0.785, 0.609], "by_temperature_w_per_m_k": {"100 K": 0.384, "150 K": 0.51, "200 K": 0.598, "250 K": 0.663, "300 K": 0.713, "400 K": 0.782, "500 K": 0.827, "600 K": 0.856}}, "dielectric_response": {"method": "Perturbation theory in r²SCAN+rVV10 by our DFT code, on a shifted 2×2×2 mesh, with the ions' part from the harmonic modes at Γ. One soft mode can dominate that part in a cell.", "known_error": "These weren't themselves checked against measurements. In 356 oxide cells both constants were a median 2% above those of a method in VASP, whose static constant erred by about 25% against measured oxides. That one was 1.6 to 1.8 times too high for five of nine films with much La or Zr, and only 0.4 to 0.6 of the four highest measured constants, those of Nb₂O₅, SrTa₂O₆, LaLuO₃ and a bismuth borate.", "electronic_dielectric_constant": 2.49, "static_dielectric_constant": 6.42, "mean_born_charges_e": {"B": 2.24, "La": 3.77, "O": -1.74, "Si": 3.28}}, "run_times": ["r²SCAN+rVV10 relaxation, perturbation theory with a field and Allen–Feldman sums in our DFT code (102 atoms): 493 s on 16 vCPUs (AMD EPYC)."]}